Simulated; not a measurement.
{"formula": "Ca4ScNb3N8", "space_group": "R-3m", "property": "orbital make-up of the electronic states", "method": {"name": "r²SCAN, with Löwdin's projections of the states", "program": "our DFT code", "known_error": "In our tests on 61 crystals, our DFT code and VASP agreed within 0.05 eV on a centre and 1 point on a share nine times in ten, but another choice of orbitals often changes a share by 10 to 60% of itself, and typically moves a centre by 0.1 eV, or by 0.3 for an early metal's d and 0.7 for a metal's p."}, "notes": ["Our DFT code projects the states on free atoms' orbitals, made orthogonal by Löwdin's method, and our own script averages over energy, so counts and shares are approximate.", "A shell's centre is the mean energy of the middle 80% of its filled states, over all its element's atoms, and its marks are the means around their 10% and 90% points. Its count includes its share of the bonds, so a formally empty shell has one too.", "What a shell has below the lowest energy that is counted, as in the 2s bands of N, O and F, is left out, so its count can be short.", "Energies are from the Fermi level, and states are counted down to −12 eV. A shell may have gaps between its marks, so its centre is a mean and needn't be a level. Weight in a distant band can pull a mark far out, and the centre too.", "Densities of states are of both spins, and are converged to about 5%, except beside narrow peaks and in dips. Those at the Fermi level are averaged over about 0.1 eV, so beside a steep edge they take in its tail.", "The rest of the states lies in shells that aren't named, such as most elements' outer s, or in no orbital, as between the atoms. Most metals' empty p shells aren't projected on, so their neighbours' counts and shares take in part of that weight.", "The empty d shell of Ca is projected on for the shares, and not for the counts.", "The d shells of Ca and Sc are wide enough to take in part of the neighbours' states, so their weight in the filled states and at the Fermi level can be too high."], "structure": {"cell": {"a": 6.398, "c": 16.588}, "sites": [["Ca", "3a", 0, 0, 0], ["Ca", "9e", 0.5, 0, 0], ["Sc", "3b", 0, 0, 0.5], ["Nb", "9d", 0.5, 0, 0.5], ["N", "6c", 0, 0, 0.2383], ["N", "18h", 0.1617, 0.8383, 0.0962]], "relaxed_in": "r²SCAN", "starting_structure": "a calculated one from the Alexandria database"}, "values": {"filled_shells": {"Sc 3d": {"electrons_per_atom": 1.4, "centre_eV": -3.88, "lower_mark_eV": -5.5, "upper_mark_eV": -2.2}, "Nb 4d": {"electrons_per_atom": 3.1, "centre_eV": -4.58, "lower_mark_eV": -6.0, "upper_mark_eV": -1.3}, "N 2p": {"electrons_per_atom": 4.4, "centre_eV": -3.97, "lower_mark_eV": -5.6, "upper_mark_eV": -2.5}}, "states_at_the_fermi_level_per_eV_per_atom": 0.22, "mean_states_per_eV_per_atom_in_ranges_from_the_fermi_level": {"−1.5 to 0 eV": 0.083, "−0.3 to 0 eV": 0.19, "0 to 0.3 eV": 0.25, "0 to 1.5 eV": 0.35}, "shares_at_the_fermi_level_percent": {"Nb 4d": 56, "N 2p": 24, "Ca 3d": 13, "Sc 3d": 3, "the rest": 4}, "states_at_the_fermi_level_per_eV_per_atom_of_its_element": {"Ca 3d": 0.12, "Sc 3d": 0.089, "Nb 4d": 0.65, "N 2p": 0.1}}, "ground_state": {"method": "r²SCAN", "program": "our DFT code", "energy_above_hull_meV_per_atom": 39, "magnetic_order": "none"}, "notes_on_the_results": {"notes": ["Within 1.5 eV of the Fermi level the density of states, per eV and atom and averaged over about 0.1 eV, is highest (0.49) at +0.85 eV. Unaveraged, it is under 0.002, as in a gap or a very light band, from about −1.57 to −1.22 eV."]}, "run_times": {"this_property": ["Our DFT code, r²SCAN single point with density of states, 2 runs (16 atoms, 7×7×7 k-mesh, 13×13×13 k-mesh for the density of states): 24 to 27 s each on 16 vCPUs (AMD EPYC).", "Of these, the runs added for the analysis of the shells (methods run: r²SCAN) used 6.4 vCPU-minutes.", "Of these, the runs added for the analysis of the Fermi level (methods run: r²SCAN) used 7.2 vCPU-minutes.", "A calculation may also rest on runs that weren't added for it."]}}